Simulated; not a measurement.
{"formula": "MnCoAs", "space_group": "P-62m", "property": "electric field gradients and quadrupole couplings", "method": {"name": "r²SCAN", "program": "dft", "known_error": "In our tests on 74 crystals, none a known magnet or with a U, 83 quadrupole couplings lay typically 10% from the measured ones, but small ones can be far off, and in four salts with nearly degenerate d orbitals Fe's Mössbauer splittings were mostly 1.6 to 3 times too large."}, "notes": ["The gradients are for atoms at rest. Vzz is the tensor's principal value of largest size. A coupling is the size of eQVzz/h, for the isotope's tabulated quadrupole moment Q (Stone, IAEA, INDC(NDS)-0833, 2021). A site's number counts its element's sites in the structure's order.", "The gradients are those of the magnetic state, whose order, uneven filling of the orbitals or slight distortion can give a site a gradient or an asymmetry that the structure's symmetry forbids. Where it makes a site's atoms differ, the largest is given. An NQR line leaves out the hyperfine field of that order, which would split it.", "The remaining notes are on the crystal's structure and ground state.", "r²SCAN puts the magnetic metals Cr, Fe and Co too low in energy beside many of their compounds, so one that has been made can seem unstable, most of all where that element is among its competing phases.", "r²SCAN can give a metal moments that are too large, or that the real one lacks, and can choose the wrong order.", "r²SCAN's large moments on Mn made several metals' volumes over 5% too large in our tests."], "caution": "Some of these results are doubtful; see the notes after them.", "values": {"sites": {"Mn": {"Vzz_1e21_V_per_m2": -0.97, "asymmetry": 0.97, "isotope": "55Mn", "quadrupole_coupling_size_MHz": 7.72, "highest_NQR_line_MHz": 2.05}, "Co": {"Vzz_1e21_V_per_m2": -2.37, "asymmetry": 0.79, "isotope": "59Co", "quadrupole_coupling_size_MHz": 24.1, "highest_NQR_line_MHz": 4.81}, "As1": {"Vzz_1e21_V_per_m2": -7.8, "asymmetry": 0.0, "Vzz_axis": "along c", "isotope": "75As", "quadrupole_coupling_size_MHz": 58.6, "highest_NQR_line_MHz": 29.3}, "As2": {"Vzz_1e21_V_per_m2": 2.86, "asymmetry": 0.0, "Vzz_axis": "along c", "isotope": "75As", "quadrupole_coupling_size_MHz": 21.5, "highest_NQR_line_MHz": 10.7}}}, "structure": {"cell": {"a": 6.107, "c": 3.663}, "sites": [["Mn", "3f", 0.4232, 0, 0], ["Co", "3g", 0.7538, 0, 0.5], ["As", "1a", 0, 0, 0], ["As", "2d", "1/3", "2/3", 0.5]], "relaxed_in": "r²SCAN", "starting_structure": "a calculated one from the Open Quantum Materials Database"}, "ground_state": {"method": "r²SCAN", "program": "dft", "energy_above_hull_meV_per_atom": 50, "magnetic_order": "ferromagnetic"}, "notes_on_the_results": {"notes": ["By Löwdin's projections, As1's p orbital along the axis of Vzz holds 1.35 electrons, and the two across it 1.31 each on average; As2's p orbital along the axis of Vzz holds 1.37 electrons, and the two across it 1.35 each on average. These counts move charge from anions to cations, so they compare only between sites with like neighbours, and to about 0.03 electron. In our tests an imbalance of under 0.2 electron followed the gradient poorly.", "At Mn and Co, a coarser mesh of k-points may change the gradient by up to a quarter, or by 0.04 × 10²¹ V/m² where it is small.", "Where the asymmetry is near 1, Vzz's sign and axis say little.", "The remaining notes are on the crystal's structure and ground state.", "The crystal lies 50 meV per atom above another structure of this formula, one built by analogy in space group P4/nmm.", "Another structure of this formula, one from the Materials Project in space group Pnma, lies 13 meV per atom below the crystal."]}, "run_times": {"this_property": ["r²SCAN single point with electric field gradients, 2 runs (9 atoms, spin-polarised): 97 s (2,057 k-points) and 3.9 min (4,312 k-points) on 16 vCPUs (Intel Xeon).", "r²SCAN single point (9 atoms, 896 k-points, spin-polarised): 3.5 min on 4 vCPUs (Intel Xeon).", "Together these used 1.7 vCPU-hours."]}}